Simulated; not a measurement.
{"formula": "CsLaSnBr6", "space_group": "P312", "property": "Mössbauer parameters", "of": {"nucleus": "119Sn"}, "method": {"name": "r²SCAN+rVV10", "program": "dft", "known_error": "In our tests its isomer shifts missed 27 measured ones by 0.12 mm/s on average, and its splittings were typically a quarter off, and too large for tin(II)."}, "notes": ["The parameters are for atoms at rest. Velocities are for the γ ray of 23.87 keV. The splitting has the sign of eQVzz, for the excited level's tabulated quadrupole moment Q of −132 mb (Stone, IAEA, INDC(NDS)-0833, 2021).", "The isomer shift is against CaSnO₃ or SnO₂, from the density at the nucleus by a straight line that is fitted to the measured shifts of 27 sites. How well it ranks similar crystals hasn't been tested.", "Spin–orbit coupling is left out, which can move the gradients at and beside Sn. In our tests it moved some heavy elements' by next to nothing, and Bi's in Bi₂Se₃ by over half.", "The remaining notes are on the crystal's structure and ground state.", "The gap of a halide in r²SCAN+rVV10 is typically 25 to 35% too narrow, by our tests.", "With spin–orbit coupling a gap in r²SCAN+rVV10 is usually too narrow, so it needn't be nearer the real one than the gap without."], "structure": {"cell": {"a": 7.765, "c": 7.274}, "sites": [["Cs", "1a", 0, 0, 0], ["La", "1d", "1/3", "2/3", 0.5], ["Sn", "1f", "2/3", "1/3", 0.5], ["Br", "6l", 0.0022, 0.3876, 0.2641]], "relaxed_in": "r²SCAN+rVV10", "starting_structure": "a calculated one from the Alexandria database"}, "values": {"sites": {"Sn": {"isomer_shift_mm_per_s": 4.23, "quadrupole_splitting_mm_per_s": 0.05, "Vzz_1e21_V_per_m2": -0.65, "asymmetry": 0, "Vzz_axis": "along c"}}}, "ground_state": {"method": "r²SCAN+rVV10", "program": "dft", "energy_above_hull_meV_per_atom": 80, "magnetic_order": "none"}, "notes_on_the_results": {"notes": ["By Löwdin's projections, Sn's valence shell holds 1.96 s and 1.42 p electrons, of which the p orbital along the axis of Vzz holds 0.48 electrons, and the two across it 0.47 each on average. These counts move charge from anions to cations, so they compare only between sites with like neighbours, and to about 0.03 electron. In our tests an imbalance of under 0.2 electron followed the gradient poorly. In a few test crystals an s electron was worth about +3.6 mm/s of shift, and a p electron −0.4."]}, "run_times": {"this_property": ["r²SCAN+rVV10 single point with electric field gradients (9 atoms, 5×5×5 k-mesh): 13 s on 4 vCPUs (AMD EPYC).", "r²SCAN+rVV10 single point (9 atoms, 5×5×5 k-mesh): 13 s on 4 vCPUs (AMD EPYC).", "Together these used 1.7 vCPU-minutes."]}}